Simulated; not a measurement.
{"formula": "LaNiZnSn2", "space_group": "P4/nmm", "property": "electric field gradients and quadrupole couplings", "method": {"name": "r²SCAN", "program": "our DFT code", "known_error": "In our tests on 74 crystals, 83 quadrupole couplings of various elements lay typically 10% from the measured ones, and within 25% four times in five, though small ones can be far off."}, "notes": ["The gradients are for atoms at rest. Vzz is the tensor's principal value of largest size. A coupling is the size of eQVzz/h, for the isotope's tabulated quadrupole moment Q (Stone, IAEA, INDC(NDS)-0833, 2021). A site's number counts its element's sites in the structure's order.", "Spin–orbit coupling is left out, which can move the gradients at and beside Sn. In our tests it moved some heavy elements' by next to nothing, and Bi's in Bi₂Se₃ by over half.", "The gradient at Ni is less sure than the known error says. In our repeats of gradients over 0.3 × 10²¹ V/m² that passed our other checks, our DFT code's and VASP's sizes differed by over a quarter at 17 of 48 sites of Ni and 12 of 44 of Ir, against 4% of all others."], "caution": "Some of these results are doubtful; see the notes after them.", "values": {"sites": {"La": {"Vzz_1e21_V_per_m2": 6.14, "asymmetry": 0.0, "Vzz_axis": "along c", "isotope": "139La", "quadrupole_coupling_size_MHz": 30.6, "highest_NQR_line_MHz": 6.56}, "Ni": {"Vzz_1e21_V_per_m2": -1.32, "asymmetry": 0.0, "isotope": "61Ni", "quadrupole_coupling_size_MHz": 5.19, "highest_NQR_line_MHz": 2.59}, "Zn": {"Vzz_1e21_V_per_m2": -3.43, "asymmetry": 0.0, "isotope": "67Zn", "quadrupole_coupling_size_MHz": 10.1, "highest_NQR_line_MHz": 3.04}, "Sn1": {"Vzz_1e21_V_per_m2": -13.8, "asymmetry": 0.0}, "Sn2": {"Vzz_1e21_V_per_m2": -2.28, "asymmetry": 0.0}}}, "structure": {"origin_choice": 2, "cell": {"a": 4.503, "c": 10.64}, "sites": [["La", "2c", 0.25, 0.25, 0.2581], ["Ni", "2c", 0.25, 0.25, 0.6169], ["Zn", "2a", 0.75, 0.25, 0], ["Sn", "2b", 0.75, 0.25, 0.5], ["Sn", "2c", 0.25, 0.25, 0.8519]], "relaxed_in": "r²SCAN", "starting_structure": "a guess, made by putting other elements into another crystal's structure, and relaxing or resizing it with learned potentials"}, "ground_state": {"method": "r²SCAN", "program": "our DFT code", "energy_above_hull_meV_per_atom": 1, "magnetic_order": "none"}, "notes_on_the_results": {"notes": ["At Ni, Zn, Sn1 and Sn2, a coarser mesh of k-points may change the gradient by up to a quarter, or by 0.04 × 10²¹ V/m² where it is small."]}, "run_times": {"this_property": ["Our DFT code, r²SCAN single point with electric field gradients (10 atoms, 1,960 k-points): 22 s on 16 vCPUs (AMD EPYC).", "Our DFT code, r²SCAN single point with electric field gradients (10 atoms, 864 k-points): 44 s on 4 vCPUs (AMD EPYC).", "Together these used 8.8 vCPU-minutes."]}}